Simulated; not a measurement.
{"material": "amorphous SiO₂/largely crystalline HfO₂ with an oxide layer of 75% Sr and 25% Sn", "family": "dipole layers between amorphous silica and largely crystalline hafnia", "design": {"dopant": "Sr", "codopant": "Sn", "share": 25}, "added_cations_1e14_per_cm2": {"Sn": 1.81, "Sr": 5.44}, "method": "Learned potentials made this structure. NEP89 quenched the two films, and PET-MAD relaxed them, and then, with every mass set to 25 u, melted the middle of the stack at 5000 K, held it at 3200 K for 4.5 ps, cooled it to 1400 K in 9 ps and then to 100 K, and relaxed it. r²SCAN at 500 eV (PAW, Γ point, dipole correction) then relaxed it for up to 12 steps, towards 0.12 eV/Å. Atoms tagged 0 stayed where the potentials put them, and those tagged 2 moved as one body. The undoped stacks' and crystalline oxides' values were calculated beforehand in the DFT code, with the same PAW files. A threshold shift is the vacuum step of a blank, which is the same stack with a layer of HfO₂, less this stack's.", "check_against_measurements": "This method missed its check: for six elements, differences between mean shifts were 0.32 V off, where 0.25 was allowed and predicting no change gives 0.44. That supports a large change's direction, and not its size. The other quantities are unchecked. No measured shift was compared for Sn. Measured with Sr alone, in other stacks: the most negative of five caps of unknown dose (Kirsch et al., Applied Physics Letters, 2008), whose shifts were 0.25 to 0.6 V in size (Sivasubramani et al., VLSI Symposium 2007).", "limits": "There is no silicon channel, gate metal or fixed charge, and the layer was put at the interface by hand. The potentials have no explicit long-range electrostatics. PET-MAD's energies favour large dipoles more than r²SCAN's do, so it probably exaggerates differences between layers. The slab's free faces can set its gap. The melt's height is fixed by an assumed volume for each oxide, which the added thickness mostly repeats.", "note": "This is one small glass. Its step scatters from glass to glass by 0.6 to 1.2 V, depending on the layer, so only the mean of many is a prediction. A state's shares are as the DFT code divides it among the atoms, and another division would give other shares.", "zero_of_the_shifts": "The blank only adds HfO₂ to HfO₂, which should shift nothing, yet its vacuum step lies 0.26 ± 0.05 V from that of the stack with no layer, for an unknown cause. So the zero of these shifts is unsure by about that much, and those from the blank were mostly more negative than the measured ones.", "threshold_shift_of_all_cells_V": {"mean": -0.89, "standard_error": 0.088, "cells": 121, "mean_from_the_stack_with_no_layer": -0.623}, "r2SCAN": {"vacuum_step_hafnia_less_silica_eV": -0.888, "slab_gap_eV": 3.733, "highest_filled_state_shares": {"O": 0.95, "Si": 0.0, "Hf": 0.02, "Sr": 0.01, "Sn": 0.01}, "lowest_empty_state_shares": {"O": 0.61, "Si": 0.04, "Hf": 0.09, "Sr": 0.11, "Sn": 0.15}, "threshold_shift_V": -0.118, "largest_force_left_eV_per_angstrom": 0.112, "dopants": {"Sn": {"effective_coordination_number": 5.15, "oxygen_bond_angstrom": 2.049, "share_of_its_oxygens_on_Si": 0.36, "share_of_its_oxygens_on_Hf": 0.55}, "Sr": {"effective_coordination_number": 4.78, "oxygen_bond_angstrom": 2.491, "share_of_its_oxygens_on_Si": 0.42, "share_of_its_oxygens_on_Hf": 0.58}}, "Si_O_Si_bridges": 42, "oxygens_on_one_Si": 12, "O_O_bonds": 0}, "structure_from_the_learned_potentials": {"cell_angstrom": [10.5, 10.5, 29.0], "elements": "O Si O Si O O O O O O Si O Si O O O O Si O Si O O O Si O O Si O O O O Si Si Si O O Si O Si O O O O O O O Si Si Si O Si O Si Si O Si O O O O Si O Si Si O O O O O O Si O O Hf O O Hf Hf Hf Hf O Hf O O Hf O Hf Hf Hf Hf O Hf O O O Hf O O Hf Hf O O O O O O O O O O O Hf Hf O O O O O Hf O Hf Hf O Hf Hf O O O Hf O O O O O O O Hf O O O O O O O Sr O O O Sn O O Sr O Sn O O Sr O Sr Sr O Sr", "tags": "011100111010010010100100011001100000111000110001110100000111101111111011211212222112122221111221122112222122121211212221211211122221121111121211111111111111111111", "positions_angstrom": [[3.092, 1.121, 7.504], [10.488, 8.632, 11.287], [5.268, 5.382, 9.823], [5.727, 9.33, 10.733], [2.183, 6.984, 5.713], [3.866, 6.94, 7.754], [1.716, 2.059, 9.668], [9.93, 8.207, 9.819], [5.919, 0.466, 11.036], [9.058, 6.115, 8.422], [2.734, 9.622, 10.521], [5.565, 9.463, 7.346], [1.804, 0.98, 8.47], [0.368, 5.921, 10.453], [3.583, 2.873, 5.69], [0.832, 9.074, 6.352], [10.07, 3.474, 9.77], [8.568, 6.41, 6.912], [1.97, 10.046, 9.176], [7.041, 9.083, 7.908], [3.903, 4.361, 7.987], [9.986, 7.522, 12.382], [1.005, 6.893, 8.025], [4.42, 4.039, 6.473], [9.868, 6.897, 6.022], [5.835, 8.64, 12.161], [6.975, 1.649, 11.333], [9.535, 0.22, 5.344], [8.294, 2.97, 7.973], [0.071, 1.985, 11.908], [4.204, 8.996, 10.166], [8.001, 0.454, 5.876], [0.483, 0.132, 6.078], [3.167, 1.306, 5.899], [6.786, 10.088, 5.138], [8.024, 4.979, 6.289], [1.794, 5.55, 11.134], [6.368, 5.427, 12.296], [6.276, 4.675, 10.935], [7.524, 7.674, 7.154], [7.779, 2.079, 5.698], [0.487, 0.898, 7.525], [6.812, 8.963, 9.527], [0.622, 6.296, 14.7], [7.997, 10.326, 7.405], [5.934, 3.531, 6.68], [3.774, 6.914, 6.109], [8.502, 3.248, 9.512], [0.692, 2.814, 10.68], [1.638, 8.566, 11.202], [7.532, 3.424, 6.621], [9.039, 7.646, 14.788], [3.947, 5.738, 8.86], [5.308, 9.598, 5.749], [4.627, 8.132, 5.398], [0.841, 7.464, 6.501], [4.285, 0.281, 5.331], [8.035, 1.838, 10.145], [5.115, 10.307, 17.872], [9.828, 10.039, 11.731], [9.616, 0.863, 12.66], [4.343, 5.45, 5.645], [10.347, 6.764, 9.176], [6.404, 9.971, 16.859], [7.682, 4.471, 10.132], [0.989, 8.812, 14.012], [1.701, 3.91, 11.356], [2.808, 5.918, 9.951], [10.025, 0.731, 14.21], [1.712, 0.873, 5.267], [10.438, 7.591, 13.944], [5.976, 2.996, 11.366], [3.778, 3.124, 21.855], [4.304, 7.638, 16.557], [2.77, 3.021, 18.206], [8.978, 8.371, 23.81], [1.514, 8.365, 18.261], [10.275, 3.119, 23.438], [2.364, 8.372, 22.337], [5.027, 3.12, 23.439], [6.498, 10.12, 22.047], [6.465, 1.501, 18.453], [2.712, 8.764, 16.479], [9.027, 6.619, 21.852], [8.847, 10.0, 19.69], [8.978, 1.373, 23.809], [10.275, 6.619, 23.437], [10.276, 10.119, 23.438], [7.612, 1.37, 22.334], [1.743, 4.873, 18.224], [8.281, 6.958, 17.898], [4.129, 3.204, 19.758], [6.653, 0.969, 16.265], [9.027, 10.119, 21.852], [3.729, 8.373, 23.813], [9.592, 6.558, 16.46], [3.369, 3.687, 14.059], [3.728, 4.876, 23.814], [2.362, 4.873, 22.338], [4.229, 6.683, 19.737], [2.037, 4.727, 16.295], [0.919, 4.87, 23.86], [3.728, 1.373, 23.812], [8.978, 4.872, 23.81], [1.25, 6.622, 22.049], [2.557, 8.319, 20.174], [9.028, 3.12, 21.851], [6.172, 8.369, 23.858], [10.186, 1.091, 19.6], [6.5, 3.119, 22.049], [5.99, 8.721, 15.919], [5.026, 10.119, 23.439], [1.368, 1.551, 18.641], [8.068, 2.742, 18.084], [6.171, 1.37, 23.86], [0.17, 8.814, 16.759], [1.249, 3.12, 22.05], [1.25, 10.122, 22.05], [7.613, 4.87, 22.334], [7.755, 1.333, 20.193], [2.362, 1.371, 22.338], [9.154, 6.847, 19.669], [7.883, 8.309, 20.271], [7.612, 8.37, 22.335], [3.977, 10.075, 19.758], [2.626, 4.893, 20.105], [5.107, 1.36, 19.97], [3.778, 10.121, 21.854], [5.026, 6.619, 23.438], [6.498, 6.62, 22.047], [3.778, 6.623, 21.854], [8.388, 4.902, 20.013], [5.079, 8.466, 19.933], [0.92, 8.37, 23.862], [8.791, 4.869, 16.111], [2.593, 1.49, 20.289], [9.135, 2.977, 19.732], [5.314, 3.006, 17.96], [0.289, 3.494, 18.751], [0.92, 1.369, 23.862], [2.843, 6.738, 18.096], [6.171, 4.869, 23.86], [5.294, 6.675, 17.92], [2.304, 10.246, 18.486], [6.867, 7.189, 13.642], [4.028, 6.692, 14.846], [2.975, 0.19, 11.668], [8.007, 1.362, 12.605], [2.498, 5.384, 14.452], [2.262, 6.149, 12.545], [0.782, 1.302, 16.704], [9.08, 2.383, 15.881], [2.777, 0.442, 14.686], [1.123, 10.189, 15.508], [0.268, 6.344, 18.268], [7.643, 10.034, 18.016], [3.377, 8.936, 13.382], [5.219, 4.889, 19.938], [3.621, 2.344, 12.176], [3.66, 2.27, 16.0], [10.311, 8.616, 19.496], [6.851, 4.942, 17.908]]}, "structure_after_r2SCAN": {"cell_angstrom": [10.5, 10.5, 29.0], "elements": "O Si O Si O O O O O O Si O Si O O O O Si O Si O O O Si O O Si O O O O Si Si Si O O Si O Si O O O O O O O Si Si Si O Si O Si Si O Si O O O O Si O Si Si O O O O O O Si O O Hf O O Hf Hf Hf Hf O Hf O O Hf O Hf Hf Hf Hf O Hf O O O Hf O O Hf Hf O O O O O O O O O O O Hf Hf O O O O O Hf O Hf Hf O Hf Hf O O O Hf O O O O O O O Hf O O O O O O O Sr O O O Sn O O Sr O Sn O O Sr O Sr Sr O Sr", "tags": "011100111010010010100100011001100000111000110001110100000111101111111011211212222112122221111221122112222122121211212221211211122221121111121211111111111111111111", "positions_angstrom": [[3.092, 1.121, 7.504], [10.48, 8.663, 11.26], [5.283, 5.395, 9.795], [5.706, 9.336, 10.711], [2.183, 6.984, 5.713], [3.866, 6.94, 7.754], [1.708, 2.057, 9.667], [9.934, 8.232, 9.785], [5.906, 0.474, 10.978], [9.058, 6.115, 8.422], [2.74, 9.615, 10.502], [5.565, 9.463, 7.346], [1.804, 0.98, 8.47], [0.358, 5.931, 10.436], [3.583, 2.873, 5.69], [0.832, 9.074, 6.352], [10.074, 3.49, 9.74], [8.568, 6.41, 6.912], [1.97, 10.045, 9.161], [7.041, 9.083, 7.908], [3.903, 4.361, 7.987], [9.96, 7.549, 12.334], [1.005, 6.893, 8.025], [4.42, 4.039, 6.473], [9.868, 6.897, 6.022], [5.792, 8.671, 12.151], [6.95, 1.657, 11.293], [9.535, 0.22, 5.344], [8.294, 2.97, 7.973], [0.033, 2.021, 11.892], [4.199, 8.988, 10.121], [8.001, 0.454, 5.876], [0.483, 0.132, 6.078], [3.167, 1.306, 5.899], [6.786, 10.088, 5.138], [8.024, 4.979, 6.289], [1.776, 5.564, 11.122], [6.332, 5.432, 12.279], [6.268, 4.681, 10.918], [7.524, 7.674, 7.154], [7.779, 2.079, 5.698], [0.487, 0.898, 7.525], [6.809, 8.957, 9.522], [0.538, 6.377, 14.689], [7.997, 10.326, 7.405], [5.934, 3.531, 6.68], [3.774, 6.914, 6.109], [8.505, 3.26, 9.508], [0.682, 2.83, 10.664], [1.628, 8.591, 11.194], [7.532, 3.424, 6.621], [8.931, 7.722, 14.702], [3.947, 5.738, 8.86], [5.308, 9.598, 5.749], [4.627, 8.132, 5.398], [0.841, 7.464, 6.501], [4.285, 0.281, 5.331], [8.037, 1.85, 10.134], [4.96, 10.39, 17.815], [9.815, 10.077, 11.685], [9.573, 0.889, 12.619], [4.343, 5.45, 5.645], [10.34, 6.778, 9.168], [6.25, 10.07, 16.802], [7.685, 4.478, 10.138], [0.892, 8.892, 13.971], [1.69, 3.924, 11.34], [2.818, 5.915, 9.96], [9.939, 0.776, 14.179], [1.712, 0.873, 5.267], [10.359, 7.658, 13.906], [5.958, 3.005, 11.335], [3.605, 3.219, 21.798], [4.158, 7.73, 16.536], [2.603, 3.112, 18.167], [8.806, 8.466, 23.752], [1.351, 8.464, 18.194], [10.102, 3.214, 23.38], [2.191, 8.467, 22.279], [4.854, 3.215, 23.382], [6.326, 10.215, 21.99], [6.3, 1.592, 18.406], [2.558, 8.851, 16.401], [8.855, 6.714, 21.794], [8.691, 10.1, 19.642], [8.805, 1.468, 23.752], [10.102, 6.714, 23.38], [10.104, 10.214, 23.381], [7.44, 1.465, 22.276], [1.59, 4.965, 18.169], [8.115, 7.059, 17.838], [3.963, 3.292, 19.714], [6.488, 1.061, 16.192], [8.854, 10.214, 21.795], [3.557, 8.468, 23.755], [9.419, 6.658, 16.407], [3.317, 3.793, 14.014], [3.556, 4.972, 23.756], [2.19, 4.968, 22.28], [4.053, 6.772, 19.69], [1.974, 4.774, 16.25], [0.747, 4.965, 23.802], [3.556, 1.468, 23.755], [8.806, 4.967, 23.753], [1.077, 6.717, 21.991], [2.381, 8.411, 20.109], [8.856, 3.215, 21.794], [5.999, 8.464, 23.8], [10.021, 1.195, 19.549], [6.328, 3.214, 21.991], [5.835, 8.814, 15.865], [4.854, 10.214, 23.381], [1.199, 1.651, 18.586], [7.907, 2.83, 18.023], [5.998, 1.465, 23.803], [0.008, 8.923, 16.698], [1.077, 3.215, 21.993], [1.077, 10.217, 21.992], [7.441, 4.965, 22.277], [7.584, 1.429, 20.132], [2.189, 1.466, 22.28], [8.985, 6.95, 19.606], [7.726, 8.409, 20.209], [7.44, 8.466, 22.277], [3.803, 10.172, 19.703], [2.456, 4.999, 20.043], [4.944, 1.448, 19.918], [3.605, 10.216, 21.796], [4.853, 6.714, 23.38], [6.326, 6.715, 21.99], [3.606, 6.718, 21.796], [8.228, 4.998, 19.942], [4.897, 8.56, 19.878], [0.748, 8.465, 23.804], [8.602, 4.979, 16.031], [2.423, 1.577, 20.232], [8.973, 3.072, 19.672], [5.154, 3.097, 17.915], [0.128, 3.603, 18.708], [0.748, 1.464, 23.804], [2.685, 6.838, 18.029], [5.998, 4.964, 23.802], [5.138, 6.752, 17.885], [2.139, 10.346, 18.417], [6.71, 7.191, 13.683], [3.935, 6.779, 14.822], [3.003, 0.204, 11.624], [7.961, 1.37, 12.575], [2.418, 5.466, 14.425], [2.192, 6.188, 12.532], [0.6, 1.392, 16.657], [8.881, 2.441, 15.806], [2.634, 0.577, 14.648], [0.996, 10.284, 15.46], [0.104, 6.429, 18.192], [7.494, 10.136, 17.951], [3.319, 9.062, 13.434], [5.046, 4.975, 19.9], [3.591, 2.37, 12.194], [3.493, 2.41, 15.974], [10.144, 8.713, 19.417], [6.687, 5.023, 17.864]]}, "run_times": ["melt and quench of 2 cells with the learned potential PET-MAD, 64 runs (162 atoms): 2,131 to 4,715 s each on 4 vCPUs (AMD EPYC, Intel Xeon).", "r²SCAN relaxation, 127 runs (162 atoms): 116 to 2,075 s each on 16 vCPUs (AMD EPYC, Intel Xeon).", "HSE06 single point, 3 runs (162 atoms): 518 to 958 s each on 16 vCPUs (AMD EPYC)."]}